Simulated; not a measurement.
{"material": "amorphous SiO₂/largely crystalline HfO₂ with an oxide layer of 75% B and 25% Tm", "family": "dipole layers between amorphous silica and largely crystalline hafnia", "design": {"dopant": "Tm", "codopant": "B", "share": 75}, "added_cations_1e14_per_cm2": {"B": 5.44, "Tm": 1.81}, "method": "Learned potentials made this structure. NEP89 quenched the two films, and PET-MAD relaxed them, and then, with every mass set to 25 u, melted the middle of the stack at 5000 K, held it at 3200 K for 4.5 ps, cooled it to 1400 K in 9 ps and then to 100 K, and relaxed it. r²SCAN in our DFT code at 500 eV (PAW, Γ point, dipole correction) then relaxed it for up to 12 steps, towards 0.12 eV/Å. Atoms tagged 0 stayed where the potentials put them, and those tagged 2 moved as one body. The undoped stacks' and crystalline oxides' values were calculated beforehand in our DFT code, with the same PAW files. A threshold shift is the vacuum step of a blank, which is the same stack with a layer of HfO₂, less this stack's. The learned potential is poor for open 4f shells, so it melted Lu in place of Tm, and only the DFT relaxation tells the two apart. There Tm is trivalent, with its 4f electrons held in the core, so their levels are left out of the gap.", "check_against_measurements": "This method missed its check: for six elements, differences between mean shifts were 0.32 V off, where 0.25 was allowed and predicting no change gives 0.44. That supports a large change's direction, and not its size. The other quantities are unchecked. No measured shift was compared for B. No measured shift was compared for Tm.", "limits": "There is no silicon channel, gate metal or fixed charge, and the layer was put at the interface by hand. The potentials have no explicit long-range electrostatics. PET-MAD's energies favour large dipoles more than r²SCAN's do, so it probably exaggerates differences between layers. The slab's free faces can set its gap. The melt's height is fixed by an assumed volume for each oxide, which the added thickness mostly repeats.", "note": "This is one small glass. Its step scatters from glass to glass by 0.6 to 1.2 V, depending on the layer, so only the mean of many is a prediction. A state's shares are as our DFT code divides it among the atoms, and another division would give other shares.", "caution": "Some of these results are doubtful; see the notes after them.", "zero_of_the_shifts": "The blank only adds HfO₂ to HfO₂, which should shift nothing, yet its vacuum step lies 0.26 ± 0.05 V from that of the stack with no layer, for an unknown cause. So the zero of these shifts is unsure by about that much, and those from the blank were mostly more negative than the measured ones. This layer's mean shift is negative from the blank and positive from the stack with no layer, so the calculation doesn't show which way it moves a threshold.", "threshold_shift_of_all_cells_V": {"mean": -0.228, "standard_error": 0.086, "cells": 127, "mean_from_the_stack_with_no_layer": 0.036}, "r2SCAN": {"vacuum_step_hafnia_less_silica_eV": -1.896, "slab_gap_eV": 3.518, "highest_filled_state_shares": {"O": 0.95, "Si": 0.02, "Hf": 0.0, "B": 0.03, "Tm": 0.01}, "lowest_empty_state_shares": {"O": 0.47, "Si": 0.0, "Hf": 0.53, "B": 0.0, "Tm": 0.0}, "threshold_shift_V": 0.072, "largest_force_left_eV_per_angstrom": 0.196, "dopants": {"B": {"effective_coordination_number": 2.97, "oxygen_bond_angstrom": 1.371, "share_of_its_oxygens_on_Si": 0.38, "share_of_its_oxygens_on_Hf": 0.38}, "Tm": {"effective_coordination_number": 4.62, "oxygen_bond_angstrom": 2.167, "share_of_its_oxygens_on_Si": 0.22, "share_of_its_oxygens_on_Hf": 0.56}}, "Si_O_Si_bridges": 43, "oxygens_on_one_Si": 10, "O_O_bonds": 0}, "structure_from_the_learned_potentials": {"cell_angstrom": [10.5, 10.5, 29.0], "elements": "O Si O O O O O O Si Si O O O Si O O O Si O O Si O O O Si Si O Si Si Si Si O O O O O O Si Si O Si O Si O O O O O Si Si O O O Si O O O Si O O Si O Si O O Si Si O O O O O Hf O O O Hf O O O O O O O O O Hf O Hf O O O O O O O Hf O O O O O Hf O Hf O O O Hf O Hf Hf Hf O O O Hf O Hf Hf O O O Hf Hf O Hf O Hf O O Hf O O O Hf O Hf Hf Hf O Hf O O B B O O B O Tm O B O O O O O B O B Tm O O", "tags": "11000011000111110101000110110001100010001001010111000100100101010110100021211122221122221212212211122111121222221212111121122122212211111212211111111111111111111111", "positions_angstrom": [[8.846, 2.843, 12.2], [0.722, 1.217, 9.485], [7.84, 9.416, 5.869], [8.157, 5.403, 7.658], [1.144, 0.239, 6.115], [3.814, 4.537, 5.856], [5.717, 8.613, 10.574], [6.568, 0.798, 9.959], [5.002, 1.686, 6.391], [2.759, 5.348, 6.819], [5.724, 2.92, 5.645], [4.538, 4.296, 12.44], [4.118, 10.473, 9.846], [4.817, 2.839, 11.761], [5.365, 5.967, 10.179], [6.354, 6.835, 12.46], [7.448, 3.324, 9.166], [9.923, 3.589, 11.203], [1.737, 1.59, 8.238], [2.005, 3.032, 16.223], [8.158, 5.497, 6.03], [0.932, 2.723, 5.917], [3.029, 6.828, 6.237], [9.314, 4.695, 10.146], [9.381, 8.743, 11.964], [9.995, 9.21, 8.921], [9.859, 8.688, 10.41], [0.846, 5.101, 13.53], [6.322, 9.556, 6.435], [4.019, 7.942, 6.853], [8.679, 4.283, 8.708], [3.916, 6.868, 12.142], [0.465, 4.346, 12.171], [1.177, 5.092, 6.717], [6.14, 9.698, 8.053], [0.122, 8.522, 5.872], [8.547, 3.416, 17.276], [4.744, 5.787, 8.715], [5.435, 4.437, 6.1], [9.903, 0.354, 8.97], [7.808, 6.421, 13.005], [5.652, 0.36, 5.774], [0.051, 3.935, 6.495], [8.864, 7.198, 12.115], [9.838, 3.474, 7.89], [5.159, 3.117, 10.192], [8.956, 8.503, 7.908], [0.178, 2.481, 10.322], [3.159, 0.434, 11.104], [6.207, 2.278, 9.302], [4.578, 7.365, 8.289], [5.369, 8.294, 6.021], [9.338, 4.465, 5.541], [5.325, 7.187, 11.28], [8.583, 6.984, 5.63], [2.973, 9.179, 6.762], [7.917, 4.824, 13.036], [1.333, 9.26, 6.719], [5.412, 1.902, 7.936], [2.479, 4.887, 13.749], [9.041, 8.372, 6.287], [8.324, 9.86, 12.341], [1.845, 1.586, 6.618], [0.196, 8.93, 12.951], [5.596, 4.886, 7.662], [3.936, 5.595, 13.171], [5.652, 9.968, 9.603], [3.397, 1.702, 6.208], [1.64, 0.372, 10.537], [3.217, 5.222, 8.401], [0.969, 8.95, 8.276], [6.674, 5.241, 5.401], [6.458, 7.81, 23.173], [3.549, 0.659, 17.748], [10.414, 6.072, 23.546], [3.794, 7.982, 17.105], [7.6, 9.362, 17.244], [9.106, 0.399, 17.653], [2.356, 9.568, 23.593], [5.161, 9.559, 23.542], [2.675, 4.313, 21.769], [10.455, 4.324, 21.583], [3.181, 10.233, 14.72], [4.296, 4.857, 17.374], [2.357, 6.062, 23.587], [7.93, 0.814, 21.782], [6.456, 0.811, 23.169], [7.602, 9.564, 23.599], [8.833, 4.318, 19.067], [10.461, 0.815, 21.586], [4.866, 2.887, 15.303], [10.407, 2.575, 23.537], [2.68, 0.813, 21.778], [1.67, 9.69, 16.412], [5.211, 7.805, 21.584], [7.933, 7.818, 21.788], [1.735, 1.154, 17.061], [3.399, 9.952, 12.368], [7.997, 6.919, 14.542], [5.204, 4.31, 21.576], [2.35, 2.567, 23.588], [6.473, 10.409, 18.432], [4.936, 0.857, 19.165], [9.298, 9.532, 19.979], [4.962, 4.073, 19.205], [10.463, 7.829, 21.593], [1.467, 7.677, 18.963], [7.927, 4.319, 21.776], [3.795, 6.062, 22.06], [7.598, 2.564, 23.588], [9.045, 6.068, 22.072], [1.207, 4.316, 23.166], [3.559, 4.157, 15.597], [5.21, 0.806, 21.581], [0.558, 2.304, 18.235], [5.16, 6.055, 23.538], [2.703, 9.061, 18.367], [10.376, 5.011, 18.049], [10.074, 7.784, 19.28], [5.204, 6.757, 17.302], [5.156, 2.563, 23.535], [1.849, 8.242, 14.537], [4.658, 6.155, 19.63], [1.213, 7.818, 23.176], [1.207, 0.817, 23.171], [6.493, 7.802, 18.555], [3.796, 9.563, 22.065], [7.603, 6.061, 23.597], [9.04, 2.568, 22.063], [8.129, 0.195, 15.612], [10.412, 9.576, 23.557], [3.791, 2.564, 22.058], [5.811, 2.618, 18.168], [10.254, 1.51, 15.876], [3.919, 9.627, 19.883], [10.468, 3.62, 16.596], [9.021, 2.552, 19.975], [6.453, 4.312, 23.164], [10.094, 0.88, 19.405], [9.049, 9.568, 22.077], [2.681, 7.816, 21.781], [6.543, 6.786, 20.114], [3.933, 2.561, 19.97], [8.781, 6.284, 19.976], [7.144, 6.805, 15.569], [2.236, 9.381, 15.183], [9.085, 8.127, 17.642], [6.76, 5.645, 16.21], [9.193, 0.763, 16.302], [5.355, 10.121, 13.77], [7.136, 0.651, 13.449], [6.011, 2.085, 12.46], [8.147, 3.483, 13.223], [4.492, 5.806, 14.686], [6.839, 4.954, 19.161], [0.1, 4.568, 14.851], [6.524, 7.947, 16.073], [3.444, 1.942, 11.671], [4.045, 10.105, 13.596], [7.785, 2.812, 14.352], [0.904, 7.97, 13.59], [6.717, 3.413, 16.151], [1.237, 10.461, 18.789], [0.663, 6.663, 13.308]]}, "structure_after_r2SCAN": {"cell_angstrom": [10.5, 10.5, 29.0], "elements": "O Si O O O O O O Si Si O O O Si O O O Si O O Si O O O Si Si O Si Si Si Si O O O O O O Si Si O Si O Si O O O O O Si Si O O O Si O O O Si O O Si O Si O O Si Si O O O O O Hf O O O Hf O O O O O O O O O Hf O Hf O O O O O O O Hf O O O O O Hf O Hf O O O Hf O Hf Hf Hf O O O Hf O Hf Hf O O O Hf Hf O Hf O Hf O O Hf O O O Hf O Hf Hf Hf O Hf O O B B O O B O Tm O B O O O O O B O B Tm O O", "tags": "11000011000111110101000110110001100010001001010111000100100101010110100021211122221122221212212211122111121222221212111121122122212211111212211111111111111111111111", "positions_angstrom": [[8.823, 2.787, 12.128], [0.727, 1.205, 9.468], [7.84, 9.416, 5.869], [8.157, 5.403, 7.658], [1.144, 0.239, 6.115], [3.814, 4.537, 5.856], [5.729, 8.668, 10.551], [6.556, 0.843, 9.968], [5.002, 1.686, 6.391], [2.759, 5.348, 6.819], [5.724, 2.92, 5.645], [4.508, 4.395, 12.375], [4.119, 10.525, 9.804], [4.782, 2.935, 11.685], [5.406, 6.0, 10.166], [6.324, 6.899, 12.472], [7.448, 3.324, 9.166], [9.913, 3.554, 11.161], [1.737, 1.59, 8.238], [1.913, 3.043, 16.106], [8.158, 5.497, 6.03], [0.932, 2.723, 5.917], [3.029, 6.828, 6.237], [9.318, 4.691, 10.143], [9.305, 8.706, 11.876], [9.995, 9.21, 8.921], [9.946, 8.698, 10.404], [0.813, 5.166, 13.427], [6.322, 9.556, 6.435], [4.019, 7.942, 6.853], [8.679, 4.283, 8.708], [3.896, 6.974, 12.038], [0.443, 4.287, 12.158], [1.177, 5.092, 6.717], [6.14, 9.698, 8.053], [0.122, 8.522, 5.872], [8.419, 3.396, 17.094], [4.744, 5.787, 8.715], [5.435, 4.437, 6.1], [9.903, 0.354, 8.97], [7.813, 6.38, 12.825], [5.652, 0.36, 5.774], [0.051, 3.935, 6.495], [8.806, 7.144, 11.864], [9.838, 3.474, 7.89], [5.115, 3.192, 10.116], [8.956, 8.503, 7.908], [0.197, 2.477, 10.292], [3.166, 0.485, 11.057], [6.19, 2.312, 9.289], [4.578, 7.365, 8.289], [5.369, 8.294, 6.021], [9.338, 4.465, 5.541], [5.343, 7.246, 11.23], [8.583, 6.984, 5.63], [2.973, 9.179, 6.762], [7.788, 4.784, 12.774], [1.333, 9.26, 6.719], [5.412, 1.902, 7.936], [2.457, 5.001, 13.629], [9.041, 8.372, 6.287], [8.192, 9.78, 12.183], [1.845, 1.586, 6.618], [0.025, 8.938, 12.961], [5.596, 4.886, 7.662], [3.895, 5.706, 13.049], [5.652, 10.013, 9.58], [3.397, 1.702, 6.208], [1.642, 0.376, 10.528], [3.217, 5.222, 8.401], [0.969, 8.95, 8.276], [6.674, 5.241, 5.401], [6.292, 7.776, 22.886], [3.438, 0.621, 17.485], [10.248, 6.037, 23.26], [3.628, 8.089, 16.734], [7.465, 9.35, 16.955], [9.006, 0.342, 17.391], [2.19, 9.533, 23.307], [4.995, 9.525, 23.256], [2.508, 4.278, 21.483], [10.289, 4.289, 21.296], [3.122, 10.28, 14.642], [4.249, 4.966, 17.079], [2.19, 6.027, 23.301], [7.764, 0.779, 21.495], [6.29, 0.776, 22.883], [7.436, 9.53, 23.313], [8.621, 4.303, 18.889], [10.295, 0.78, 21.3], [4.723, 2.971, 15.055], [10.24, 2.54, 23.25], [2.514, 0.778, 21.492], [1.486, 9.666, 16.18], [5.045, 7.77, 21.298], [7.767, 7.783, 21.502], [1.617, 1.125, 16.837], [3.43, 10.008, 12.315], [8.258, 6.784, 14.344], [5.038, 4.275, 21.29], [2.184, 2.532, 23.302], [6.363, 10.357, 18.207], [4.811, 0.85, 18.897], [9.153, 9.488, 19.693], [4.752, 4.103, 18.966], [10.297, 7.794, 21.307], [1.306, 7.638, 18.666], [7.761, 4.284, 21.49], [3.628, 6.027, 21.773], [7.431, 2.529, 23.301], [8.879, 6.033, 21.786], [1.041, 4.282, 22.88], [3.384, 4.154, 15.421], [5.044, 0.772, 21.295], [0.435, 2.281, 18.022], [4.993, 6.021, 23.252], [2.556, 9.026, 18.126], [10.211, 4.995, 17.926], [9.91, 7.722, 19.016], [5.013, 6.844, 16.451], [4.989, 2.528, 23.249], [1.874, 8.252, 14.302], [4.368, 6.072, 19.603], [1.046, 7.783, 22.89], [1.041, 0.782, 22.884], [6.134, 7.681, 18.038], [3.63, 9.528, 21.778], [7.436, 6.026, 23.311], [8.874, 2.533, 21.776], [8.052, 0.201, 15.35], [10.246, 9.541, 23.271], [3.625, 2.529, 21.772], [5.655, 2.616, 17.935], [10.158, 1.526, 15.654], [3.791, 9.59, 19.609], [10.346, 3.634, 16.473], [8.844, 2.498, 19.702], [6.286, 4.277, 22.878], [9.956, 0.844, 19.152], [8.883, 9.533, 21.79], [2.515, 7.781, 21.495], [6.223, 6.826, 19.705], [3.764, 2.532, 19.684], [8.571, 6.283, 19.696], [7.319, 6.766, 15.309], [2.169, 9.385, 15.009], [8.88, 8.072, 17.394], [6.838, 5.646, 15.935], [9.112, 0.753, 16.058], [5.334, 10.261, 13.767], [7.137, 0.715, 13.275], [6.009, 2.226, 12.364], [8.058, 3.472, 13.074], [4.409, 5.993, 14.59], [6.619, 4.94, 18.947], [0.13, 4.696, 14.794], [6.603, 7.951, 15.573], [3.436, 2.0, 11.625], [4.03, 10.192, 13.551], [7.735, 2.866, 14.248], [0.848, 7.987, 13.451], [6.585, 3.446, 15.996], [1.13, 10.455, 18.555], [0.638, 6.698, 13.068]]}, "notes_on_the_results": {"known_limit": "Where our DFT code holds a lanthanide's 4f shell in the core, it uses pslibrary's PAW files with an added f projector. That projector was set by agreement with VASP, so a repeat in VASP isn't wholly independent. "}, "run_times": ["melt and quench of 2 cells with the learned potential PET-MAD, 64 runs (164 atoms): 2,099 to 4,952 s each on 4 vCPUs (AMD EPYC, Intel Xeon).", "r²SCAN relaxation in our DFT code, 128 runs (164 atoms): 104 to 811 s each on 16 vCPUs (AMD EPYC, Intel Xeon).", "HSE06 single point in our DFT code, 4 runs (164 atoms): 453 to 1,046 s each on 16 vCPUs (AMD EPYC, Intel Xeon)."]}